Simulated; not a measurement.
{"formula": "SrMg6Ga4", "space_group": "P-6m2", "property": "relaxed structure and formation energy", "method": {"name": "r²SCAN", "program": "dft", "known_error": "On alloys and other crystals with few anions or none in our tests, it missed measured formation enthalpies by 0.05 eV per atom and volumes by 1.5% on average. Its competing phases and elements may have used any of our builds. Put on one zero, their energies agreed within 0.13 meV per atom in nine of ten, but about one magnetic run in fifty ended in another state."}, "notes": ["A learned potential took the relaxation's first steps, and DFT finished it. No distortion of lower symmetry was looked for, except any that an order of spins or orbitals brings, so the crystal may be unstable against one.", "The hull is built from a list of measured and predicted phases of these elements, in the same method. Most of those were relaxed by a learned potential and then loosely by DFT, which in a few left the potential's cell as it was.", "The states at the Fermi level are averaged over about 0.1 eV.", "A label such as Mg1 counts that element's sites, in the structure's order.", "The formation energy is relative to fcc Sr (ferromagnetic in r²SCAN, unlike the real metal; the moments lower that metal by about 8 meV per Sr atom), hcp Mg and α-Ga.", "Our list of phases has no other structure of this formula, so none was compared."], "values": {"formation_energy_eV_per_atom": -0.243, "energy_above_hull_meV_per_atom": 21, "cohesive_energy_eV_per_atom": 2.37, "band_gap_eV": 0.0, "states_at_fermi_level_per_eV_per_atom": 0.29, "unenhanced_sommerfeld_coefficient_mJ_per_K2_per_mol_of_atoms": 0.69, "density_g_per_cm3": 3.56, "volume_Å3_per_atom": 21.73, "magnetic_order": "none", "dimensions_of_bonding": 3, "is_polar": false, "nearest_neighbours_Å": {"Mg–Ga": 2.72, "Sr–Mg": 3.58}, "neighbours": {"Sr": "12 Mg (6 at 3.58 and 6 at 3.97 Å) and 6 Ga at 3.59 Å", "Mg1": "5 Ga (1 at 2.72 and 4 at 2.85 Å), 6 Mg (2 at 3.17 and 4 at 3.26 Å) and 2 Sr at 3.97 Å", "Mg2": "4 Ga at 2.82 Å, 6 Mg (2 at 3.02 and 4 at 3.26 Å) and 2 Sr at 3.58 Å [distorted cuboctahedron]", "Ga1": "9 Mg (3 at 2.72 and 6 at 2.82 Å)", "Ga2": "6 Mg (2 at 2.82 and 4 at 2.85 Å), 2 Ga at 2.99 Å and 2 Sr at 3.59 Å"}, "lowest_mixture_of_other_formulas": [{"formula": "Mg5Ga2", "space_group": "Ibam", "share_of_atoms": 0.545, "formation_energy_eV_per_atom": -0.142, "structure_is_from": "the Materials Project"}, {"formula": "SrMg2Ga2", "space_group": "I4/mmm", "share_of_atoms": 0.325, "formation_energy_eV_per_atom": -0.39, "structure_is_from": "OQMD"}, {"formula": "SrMgGa3", "space_group": "I-4m2", "share_of_atoms": 0.13, "formation_energy_eV_per_atom": -0.46, "structure_is_by_analogy": true}], "energy_above_that_mixture_meV_per_atom": 21}, "structure": {"cell": {"a": 7.884, "c": 4.44}, "sites": [["Sr", "1a", 0, 0, 0], ["Mg", "3j", 0.5326, 0.4674, 0], ["Mg", "3k", 0.2056, 0.7944, 0.5], ["Ga", "1c", "1/3", "2/3", 0], ["Ga", "3k", 0.7931, 0.2069, 0.5]], "relaxed_in": "r²SCAN", "before_relaxation": {"source": "a calculated one from the Alexandria database", "space_group": "P-6m2", "cell": {"a": 7.962, "c": 4.457}, "sites": [["Sr", "1a", 0, 0, 0], ["Mg", "3j", 0.533, 0.467, 0], ["Mg", "3k", 0.2048, 0.7952, 0.5], ["Ga", "1c", "1/3", "2/3", 0], ["Ga", "3k", 0.7945, 0.2055, 0.5]]}}, "notes_on_the_results": {"notes": ["The relaxed crystal is itself among the listed phases, one from Alexandria.", "No moments survive from a start with parallel spins."]}, "run_times": {"relaxation_and_ground_state": ["The learned potential PET-MAD, first guess at the structure, which DFT may not use (11 atoms): 9 s on 4 vCPUs (Intel Xeon).", "r²SCAN single point, 4 runs (11 atoms): from 12 s (200 k-points, light settings) to 23 s (539 k-points) on 4 vCPUs (AMD EPYC), summing to 76 s.", "r²SCAN relaxation, 2 runs (11 atoms, 5 steps): 12 s (539 k-points) and 13 s (225 k-points) on 16 vCPUs (AMD EPYC).", "r²SCAN single point with band energies (11 atoms, 225 k-points, bands at 116 k-points): 13 s on 16 vCPUs (AMD EPYC).", "Together these used 16 vCPU-minutes."]}}